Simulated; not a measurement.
{"formula": "Ba7SiO4(BO3)3Br", "space_group": "P6_3mc", "property": "band gap under pressure", "method": {"name": "r²SCAN, from cells of slightly less and more volume with the shape and atoms relaxed, at 0 K", "program": "dft", "known_error": "In our tests of r²SCAN on nine mostly stiff crystals without moments, the gap's dE/d ln V was on average 1.0 eV from the measured one and its dE/dP 7 meV per GPa, though a soft crystal's error per GPa can be many times that."}, "notes": ["The remaining notes are on the crystal's structure and ground state.", "The gap in r²SCAN is typically 20 to 30% too narrow, by our tests."], "values": {"gap_slope_with_pressure_meV_per_GPa": 37.7, "gap_slope_with_log_volume_eV": -2.64, "least_direct_gap_slope_with_log_volume_eV": -2.64, "hydrostatic_bulk_modulus_GPa": 70.0}, "structure": {"cell": {"a": 11.351, "c": 7.354}, "sites": [["Ba", "2b", "1/3", "2/3", 0], ["Ba", "6c", 0.1486, 0.8514, 0.3024], ["Ba", "6c", 0.4739, 0.5261, 0.6449], ["Si", "2b", "1/3", "2/3", 0.4097], ["B", "6c", 0.1853, 0.8147, 0.8497], ["O", "2b", "1/3", "2/3", 0.6313], ["O", "6c", 0.1653, 0.8347, 0.6716], ["O", "6c", 0.4102, 0.5898, 0.3261], ["O", "12d", 0.0934, 0.396, 0.9424], ["Br", "2a", 0, 0, 0.0201]], "relaxed_in": "r²SCAN", "starting_structure": "a measured one from the Crystallography Open Database"}, "ground_state": {"method": "r²SCAN", "program": "dft", "energy_above_hull_meV_per_atom": 4, "band_gap_eV": 4.99, "magnetic_order": "none"}, "notes_on_the_results": {"notes": ["With 2% less and more volume (steps of 0.02 in ln V), and the shape and atoms relaxed, the pressure changes by +1.48 and −1.32 GPa, which is a bulk modulus of 70.0 GPa. Each 1% of volume changes a by 0.38% and c by 0.24%.", "The r²SCAN gap changes by +55 meV when squeezed and by −51 meV when stretched, so dE/d ln V is −2.64 eV and dE/dP is 37.7 meV per GPa.", "The gap stays direct, so the least direct gap has nearly the same slope."]}, "run_times": {"this_property": ["r²SCAN relaxation in a fixed cell, 5 runs (50 atoms, 80 k-points): from 40 s to 84 s (both of those: 4 steps) on 16 vCPUs, summing to 5.3 min.", "r²SCAN single point with band energies, 3 runs (50 atoms, bands at 18 k-points): from 22 s (12 k-points) to 32 s (16 k-points) on 16 vCPUs, summing to 82 s.", "Together these used 1.8 vCPU-hours."]}}